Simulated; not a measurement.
{"formula": "HfTiMo", "space_group": "Amm2", "property": "Bader charges", "method": {"name": "r²SCAN, with Bader's analysis of the density", "program": "our DFT code", "known_error": "In our tests on over 100 crystals, our DFT code's and VASP's mean charges of an element differed by 0.01 e in the median, and by about 0.3 e at most, in perchlorates, where our DFT code's match a calculation with all the electrons."}, "notes": ["Sites are numbered by element in the order of the structure's list, and are given only where an element's atoms differ by 0.05 e or more.", "A Bader charge is not an oxidation state: in a salt it's usually smaller, and in an alloy it also counts how the atoms share the space.", "Our own script averages the atoms' charges, and gives any maximum of the density on a bond between two like atoms of a non-metal or metalloid to those atoms.", "Electrons between the atoms, as in an electride, count as an atom's unless the density has a maximum there.", "The values leave out spin–orbit coupling."], "caution": "The crystal's structure or ground state is in some doubt; see the notes after the results.", "structure": {"cell": {"a": 8.917, "b": 5.403, "c": 9.066}, "sites": [["Hf", "4c", 0.1961, 0, 0], ["Hf", "4c", 0.3197, 0, 0.3339], ["Ti", "4c", 0.2483, 0, 0.6642], ["Ti", "4d", 0, 0.2432, 0.2524], ["Mo", "2a", 0, 0, 0.4958], ["Mo", "2b", 0.5, 0, 0.8339], ["Mo", "4e", 0.5, 0.2445, 0.0809]], "relaxed_in": "r²SCAN", "starting_structure": "a calculated one from the Alexandria database"}, "values": {"mean_charges_e": {"Hf": 0.97, "Ti": 0.42, "Mo": -1.39}, "charges_of_unlike_sites_e": {"Hf1": 0.86, "Hf2": 1.07, "Ti1": 0.62, "Ti2": 0.23, "Mo1": -2.23, "Mo2": -1.08, "Mo3": -1.12}, "mean_basin_volumes_Å3": {"Hf": 17.4, "Ti": 14.3, "Mo": 22.8}}, "ground_state": {"method": "r²SCAN", "program": "our DFT code", "energy_above_hull_meV_per_atom": 51, "magnetic_order": "antiferromagnetic", "kind_of_order_is_decided_in_this_method": false}, "notes_on_the_results": {"notes": ["The remaining notes are on the crystal's structure and ground state.", "The magnetic order is undecided, since the lowest states are too close to rank with confidence. DFT often gives a metal weak moments that the real one lacks, so this one's may not be real."]}, "run_times": {"this_property": ["Our DFT code, r²SCAN single point with Bader charges (24 atoms, 192 k-points, spin-polarised): 6.0 min on 16 vCPUs (AMD EPYC)."]}}